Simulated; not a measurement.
{"formula": "Ba2YGaTe5", "space_group": "Cmc2_1", "property": "phonon spectrum", "method": {"name": "harmonic phonons by finite displacements in r²SCAN+rVV10", "program": "The DFT code for the forces and phonopy 4.13 for the dynamical matrices, with our own scripts for the force constants, their interpolation and the sums", "known_error": "In our tests of r²SCAN on insulators without moments, the highest optical frequency at Γ, without any longitudinal shift, was typically 1.3% from the measured one (91 crystals) and the entropy at 298 K 1.2% (62), with nine in ten within about 6 and 4%, but one soft polar mode was 30% too low. Those tests had phonopy's usual interpolation, and not this one, which hasn't been tested against measurement. It's least sure for the softest sound waves, which it can make too stiff or too soft, and so for the displacements, above all in layers, chains or molecules."}, "notes": ["The force constants are from frozen waves at 6 distinct wavevectors, on a superlattice that is at least 8 Å across.", "The LO–TO splitting is from Born charges and ε∞ found by perturbation theory with r²SCAN.", "On a superlattice under 10 Å across the displacements may be off by 5% or more, since it has few of the long waves on which they rest.", "The sums over the modes are given whether or not the crystal survives to each temperature, and leave out anharmonicity and thermal expansion.", "An instability between the calculated wavevectors could be missed, as could a weak one to a uniform strain.", "The Debye temperature is that of a Debye spectrum with the same mean frequency, and can lie far from the usual one, which rests on the sound waves.", "Wavevectors q are in the reciprocal axes of the conventional cell. After ≡ comes the shortest equivalent one.", "The values leave out spin–orbit coupling.", "The remaining notes are on the crystal's structure and ground state.", "Without spin–orbit coupling, a narrow gap in r²SCAN+rVV10 of a compound of Sb, Te, Hg or Tl can be too wide as well as too narrow.", "With spin–orbit coupling a gap in r²SCAN+rVV10 is usually too narrow, so it needn't be nearer the real one than the gap without."], "structure": {"cell": {"a": 4.467, "b": 20.16, "c": 14.149}, "sites": [["Ba", "4a", 0, 0.1215, 0], ["Ba", "4a", 0, 0.1268, 0.3612], ["Y", "4a", 0, 0.204, 0.6625], ["Ga", "4a", 0, 0.4405, 0.2609], ["Te", "4a", 0, 0.0439, 0.653], ["Te", "4a", 0, 0.2969, 0.0175], ["Te", "4a", 0, 0.3126, 0.3168], ["Te", "4a", 0, 0.3518, 0.6795], ["Te", "4a", 0, 0.4984, 0.9207]], "relaxed_in": "r²SCAN+rVV10", "starting_structure": "a measured one from the Crystallography Open Database"}, "values": {"has_imaginary_modes": false, "highest_frequency_cm-1": 234, "optical_frequencies_at_gamma_cm-1": [22, 34, 34, 41, 42, 47, 48, 51, 54, 56, 57, 59, 60, 62, 67, 67, 76, 77, 81, 84, 86, 89, 89, 92, 93, 97, 100, 101, 101, 106, 109, 113, 114, 118, 120, 123, 126, 128, 133, 136, 136, 150, 151, 156, 156, 158, 159, 184, 192, 227, 233], "frequencies_at_zone_boundary_cm-1": {"q = (1, 0, 0) ≡ (0, 1, 0)": [16, 27, 29, 30, 31, 31, 36, 43, 46, 48, 49, 54, 54, 56, 59, 63, 66, 67, 69, 75, 75, 75, 84, 86, 86, 90, 91, 91, 97, 99, 101, 105, 107, 110, 113, 118, 118, 120, 122, 128, 130, 130, 136, 136, 150, 151, 154, 158, 166, 174, 188, 197, 226, 234], "q = (0, 0, 1/2)": [16, 16, 27, 27, 30, 30, 40, 40, 48, 48, 49, 49, 56, 56, 57, 57, 69, 69, 69, 69, 75, 75, 88, 88, 92, 92, 94, 94, 96, 96, 100, 100, 109, 109, 115, 115, 121, 121, 127, 127, 131, 131, 136, 136, 150, 150, 156, 156, 162, 162, 191, 191, 232, 232], "q = (1, 0, 1/2) ≡ (0, 1, 1/2)": [21, 21, 33, 33, 36, 36, 41, 41, 44, 44, 52, 52, 56, 56, 59, 59, 63, 63, 70, 70, 72, 72, 88, 88, 92, 92, 94, 94, 94, 94, 98, 98, 109, 109, 116, 116, 120, 120, 126, 126, 131, 131, 136, 136, 150, 150, 156, 156, 168, 168, 192, 192, 231, 231], "q = (1/2, 1/2, 0)": [41, 42, 50, 50, 51, 55, 55, 58, 59, 60, 63, 64, 65, 69, 72, 75, 76, 78, 80, 81, 84, 85, 86, 88, 89, 89, 90, 95, 102, 102, 107, 111, 113, 115, 115, 118, 119, 119, 122, 122, 128, 129, 141, 141, 148, 149, 149, 150, 173, 177, 178, 179, 212, 213], "q = (1/2, 1/2, 1/2)": [42, 42, 48, 48, 55, 55, 55, 55, 62, 62, 64, 64, 69, 69, 71, 71, 73, 73, 81, 81, 86, 86, 87, 87, 90, 90, 95, 95, 99, 99, 109, 109, 114, 114, 115, 115, 119, 119, 122, 122, 129, 129, 141, 141, 148, 148, 150, 150, 175, 175, 178, 178, 212, 212]}, "dispersion_cm-1": {"(ζ, 0, 0)": {"ζ = 0": [0, 0, 0, 22, 33, 34, 41, 42, 47, 48, 51, 54, 56, 57, 59, 60, 62, 67, 67, 76, 77, 81, 84, 86, 89, 89, 92, 93, 97, 100, 101, 101, 106, 112, 113, 114, 118, 120, 123, 126, 128, 133, 136, 146, 150, 156, 156, 158, 159, 180, 184, 192, 227, 233], "ζ = 1/2*": [41, 43, 49, 50, 52, 52, 57, 58, 60, 62, 62, 63, 65, 68, 72, 75, 78, 79, 81, 81, 82, 85, 86, 88, 89, 89, 90, 95, 102, 102, 107, 112, 113, 114, 116, 117, 119, 119, 122, 122, 128, 129, 141, 141, 148, 148, 149, 150, 174, 176, 179, 179, 212, 213], "ζ = 1": [16, 27, 29, 30, 31, 31, 36, 43, 46, 48, 49, 54, 54, 56, 59, 63, 66, 67, 69, 75, 75, 75, 84, 86, 86, 90, 91, 91, 97, 99, 101, 105, 107, 110, 113, 118, 118, 120, 122, 128, 130, 130, 136, 136, 150, 151, 154, 158, 166, 174, 188, 197, 226, 234]}, "(0, ζ, 0)": {"ζ = 0": [0, 0, 0, 22, 33, 34, 41, 44, 47, 48, 51, 54, 56, 59, 59, 60, 62, 67, 67, 77, 77, 81, 84, 86, 89, 89, 92, 93, 97, 100, 101, 101, 106, 109, 114, 118, 119, 123, 123, 126, 128, 134, 136, 136, 150, 151, 156, 156, 159, 175, 184, 198, 227, 233], "ζ = 1/2*": [11, 16, 21, 25, 33, 36, 39, 40, 48, 48, 49, 53, 57, 58, 59, 62, 64, 67, 69, 70, 76, 81, 84, 85, 88, 90, 91, 94, 97, 99, 101, 103, 106, 109, 113, 118, 119, 122, 123, 127, 129, 132, 136, 136, 150, 151, 155, 157, 163, 175, 186, 197, 226, 233], "ζ = 1": [16, 27, 29, 30, 31, 31, 36, 43, 46, 48, 49, 54, 54, 56, 59, 63, 66, 67, 69, 75, 75, 75, 84, 86, 86, 90, 91, 91, 97, 99, 101, 105, 107, 110, 113, 118, 118, 120, 122, 128, 130, 130, 136, 136, 150, 151, 154, 158, 166, 174, 188, 197, 226, 234]}, "(0, 0, ζ)": {"ζ = 0": [0, 0, 0, 24, 33, 34, 41, 42, 48, 49, 51, 54, 56, 57, 60, 60, 62, 67, 67, 76, 77, 81, 84, 86, 89, 90, 93, 93, 97, 100, 101, 101, 106, 109, 113, 114, 120, 123, 126, 128, 130, 133, 136, 136, 150, 151, 156, 156, 158, 166, 188, 192, 232, 233], "ζ = 1/4*": [8, 14, 16, 23, 34, 36, 37, 40, 47, 50, 51, 53, 56, 56, 58, 59, 64, 68, 68, 74, 74, 79, 88, 88, 88, 90, 94, 95, 96, 99, 100, 101, 107, 109, 114, 114, 120, 122, 126, 128, 130, 132, 136, 136, 150, 151, 156, 156, 159, 164, 189, 192, 232, 233], "ζ = 1/2": [16, 16, 27, 27, 30, 30, 40, 40, 48, 48, 49, 49, 56, 56, 57, 57, 69, 69, 69, 69, 75, 75, 88, 88, 92, 92, 94, 94, 96, 96, 100, 100, 109, 109, 115, 115, 121, 121, 127, 127, 131, 131, 136, 136, 150, 150, 156, 156, 162, 162, 191, 191, 232, 232]}}, "density_of_states": {"bin_width_cm-1": 20, "percent_of_modes": [1, 5, 16, 16, 16, 17, 8, 11, 5, 2, 2, 2]}, "mean_frequency_cm-1": 101, "mean_frequency_by_element_cm-1": {"Ba": 81, "Y": 129, "Ga": 148, "Te": 94}, "debye_temperature_of_the_mean_frequency_K": 194, "widest_gap_cm-1": 15, "branch_groups": [{"branches": 52, "range_cm-1": [0, 197], "kinetic_energy_percent": {"Te": 57, "Ba": 23, "Y": 12}}, {"branches": 2, "range_cm-1": [212, 234], "kinetic_energy_percent": {"Ga": 72, "Te": 26}}], "zero_point_energy_meV_per_atom": 18.8, "vibrational_free_energy_meV_per_atom": {"50 K": 17, "100 K": 9, "200 K": -21, "298 K": -63, "600 K": -237, "1000 K": -528}, "vibrational_entropy_J_per_K_mol_atoms": {"50 K": 8.8, "100 K": 20.9, "200 K": 36.4, "298 K": 46.0, "600 K": 63.2, "1000 K": 75.9}, "isochoric_heat_capacity_J_per_K_mol_atoms": {"50 K": 13.6, "100 K": 20.6, "200 K": 23.7, "298 K": 24.4, "600 K": 24.8, "1000 K": 24.9}, "isochoric_specific_heat_at_298_K_J_per_g_K": 0.205, "mean_on_site_force_constant_N_per_m": {"Ba": 60, "Y": 98, "Ga": 106, "Te": 78}, "rms_displacement_along_one_axis_at_298_K_Å": {"Ba": 0.12, "Y": 0.11, "Ga": 0.122, "Te": 0.115}, "rms_displacement_along_one_axis_at_0_K_Å": {"Ba": 0.042, "Y": 0.043, "Ga": 0.048, "Te": 0.042}, "rms_displacement_by_axis_at_298_K_Å": {"Ba": {"a": 0.1, "b": 0.134, "c": 0.124}, "Y": {"a": 0.098, "b": 0.119, "c": 0.111}, "Ga": {"a": 0.113, "b": 0.123, "c": 0.129}, "Te": {"a": 0.106, "b": 0.119, "c": 0.119}}}, "ground_state": {"method": "r²SCAN+rVV10", "program": "dft", "energy_above_hull_meV_per_atom": 0, "magnetic_order": "none"}, "notes_on_the_results": {"notes": ["For the interpolation, each force constant, apart from the dipoles' part, which is summed by Ewald's method, is shared among its pair's periodic images, with weights that fall as the seventh power of their distance, and the shares are then adjusted to meet Born and Huang's conditions of rotational invariance and zero stress. That leaves the modes at the superlattice's own wavevectors as they were calculated.", "The optical frequencies at Γ are without the shift of the longitudinal modes, which takes none above the highest.", "The zone's boundary is listed only where a wave doubles the cell. The softest mode there has 49% of its kinetic energy on Te, 39% on Ba and 11% on Y, and moves the atoms mostly along c. Ba moves furthest.", "The dispersion's lines are in the reciprocal axes of the conventional cell, and run from Γ up to the wave that doubles the primitive cell. A point with * is interpolated, which is least sure for the lowest branches, and can make a real mode imaginary, or an imaginary one real. At ζ = 0 the longitudinal modes have their shift for that direction. On a superlattice under 10 Å across, a low mode with * can be off by half or more, as one was in our test of HfVGe."]}, "run_times": {"this_property": ["r²SCAN+rVV10 single point, 145 runs: from 27 s (18 atoms, 80 k-points) to 88 s (36 atoms, 40 k-points) on 16 vCPUs, summing to 2.4 h.", "r²SCAN DFPT permittivity and Born charges with their ground state (18 atoms, 81 k-points, further k-points of its own for the field's response): 3.2 min on 16 vCPUs (AMD EPYC).", "phonopy, phonon spectrum and thermal properties from given force constants (18 atoms): 4 s on 4 vCPUs (AMD EPYC).", "phonopy, phonon spectrum and thermal properties from given force constants (18 atoms): 17 s on 1 vCPU (Intel Xeon).", "phonopy, phonon density of states from given force constants (18 atoms): 5 s on 1 vCPU (Intel Xeon).", "phonopy, phonon dispersion from given force constants (18 atoms): 1 s on 1 vCPU (Intel Xeon).", "Together these used 39 vCPU-hours."]}}